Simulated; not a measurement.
{"formula": "Mn2GaN", "space_group": "P6_3/mmc", "property": "optical response and colour of a metal", "method": {"name": "r²SCAN", "program": "dft", "known_error": "In our tests on 21 metals, its reflectance near 633 nm missed the measured one by 4 percentage points in the median, but by 19 to 28 in copper, TiN and AuAl₂, and in an earlier test by 38 in VN."}, "notes": ["The spectrum is that of independent particles, without local fields or spin–orbit coupling. The free electrons' damping isn't calculated, but taken as 0.1 eV. The transitions between bands are smeared by 0.1 eV, and their lifetimes, which would smooth peaks and dips, are left out.", "A reflectance is a flat surface's at normal incidence, and the colour is that of its mirror reflection in daylight. They and ε are means over polarisations. The film is free-standing and has that mean ε, and the sunlight is AM1.5G. The sphere is far smaller than the wavelength, and a value for a range is a mean over photon energy.", "These are the figures of the magnetic order that is given, and can change much with that order. The plasma energy and colour can be far off if the moments are false. Its magnetic order, with its orbitals, has less symmetry than the structure, and so adds to any difference between polarisations. Domains, or warmth, would average that part out.", "The lowest plasmon is taken as the first energy at which ε₁ rises through zero with an ε₂ under 2, or under 5 if that zero is sharp. The strongest peak of energy loss can lie far higher. Over 8 eV ε₁ often grazes zero, so the plasmon can be many eV wide, and another zero could have counted. Its energy hasn't been tested against measurement.", "The remaining notes are on the crystal's structure and ground state.", "r²SCAN can give a metal moments that are too large, or that the real one lacks, and can choose the wrong order.", "r²SCAN's large moments on Mn made several metals' volumes over 5% too large in our tests."], "caution": "The crystal's structure or ground state is in some doubt; see the notes after the results.", "structure": {"cell": {"a": 2.925, "c": 12.942}, "sites": [["Mn", "4f", "1/3", "2/3", 0.5879], ["Ga", "2c", "1/3", "2/3", 0.25], ["N", "2a", 0, 0, 0]], "relaxed_in": "r²SCAN", "starting_structure": "a calculated one from the Open Quantum Materials Database"}, "values": {"unscreened_plasma_energy_of_free_electrons_eV": 3.0, "polarisation_of_plasmon_and_onset": "across c", "lowest_plasmon_eV": 13.12, "interband_onset_eV": null, "reflectance_percent": {"450 nm": 48, "550 nm": 52, "633 nm": 54, "650 nm": 55}, "permittivity_at_633_nm": {"ε1": -0.43, "ε2": 20}, "interband_ε2": {"0.5 eV": 78, "0.75 eV": 45, "1 eV": 33, "1.25 eV": 30, "1.5 eV": 26, "2 eV": 20, "3 eV": 15, "5 eV": 9.0}, "plasmonic_quality_−ε1/ε2_at_633_nm": 0.02, "colour_CIELAB": {"L*": 77, "a*": 1, "b*": 4, "C*": 4}, "sunlight_absorbed_by_an_opaque_piece_percent": 42, "daylight_through_a_10_nm_film_percent": 25, "width_of_hyperbolic_range_eV": null, "absorption_of_a_small_sphere_in_water_um2_per_um3": {"400 to 700 nm": 15, "700 to 1350 nm": 5.3}, "mean_interband_ε2_from_800_to_2500_nm": 38}, "ground_state": {"method": "r²SCAN", "program": "dft", "energy_above_hull_meV_per_atom": 35, "magnetic_order": "antiferromagnetic"}, "notes_on_the_results": {"notes": ["The free electrons' plasma energy is 3.00 eV (3.2 across c and 2.5 along c). The plasmon is given for light polarised across c, where the crystal conducts best. That polarisation's ε₁ first rises through zero at 1.70 eV, but with an ε₂ of 22 that is too damped to count as a plasmon. The lowest zero that is sharp, or has little loss, is the plasmon at 13.12 eV.", "For light polarised across c, the ε₂ of the transitions between bands is already over 1 at 0.3 eV, the lowest energy that is looked at, so no onset is given. A clear window, in which it stays under 1 just above the plasmon, is looked for only where the plasmon lies under 5 eV.", "At 633 nm, by axis, ε is −0.27 + 22i across c and −0.75 + 16i along c. Depending on the polarisation, it reflects 56% across c and 51% along c, a contrast of 5 points.", "The absorption of a small sphere of it in water has no strong, clear peak between 0.5 and 5 eV, but rises to 57 μm² per μm³ by 5 eV. The sphere's plasmon needs ε₁ near −3.5 and a small ε₂.", "From 2.30 eV to 4.23 eV, ε₁ is negative for one polarisation and positive for another, and that is the widest of several such stretches. But to count as hyperbolic it has to be larger in size than ε₂ in both, and no such range is 0.05 eV wide. Within that stretch it comes nearest at 3.44 eV, where ε is −2.7 + 13i across c and 2.9 + 12i along c.", "The order of its spins splits polarisations that the structure makes alike, so its contrast between polarisations and any hyperbolic range may owe something to that order, and aren't given as values.", "The remaining notes are on the crystal's structure and ground state.", "In its magnetic order, a distortion strains the crystal by up to 0.2% and shifts atoms by up to 0.05 Å, which is averaged out in the structure that is given."]}, "run_times": {"this_property": ["r²SCAN single point with independent-particle optics (16 atoms, 600 k-points, 200 bands, k·p interpolation between the k-points, spin-polarised): 3.3 min on 16 vCPUs (AMD EPYC)."]}}